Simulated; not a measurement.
{"material": "amorphous HfSiO₄", "defect": "Ag in place of Hf", "method": "These results are calculated by density functional theory, in the hybrid HSE06 unless a key names another functional. The film is modelled by 6 periodic cells, with no surface, which were chosen from 8 for a low energy, a wide gap and few dangling bonds. First the learned potential PET-MAD-S 1.6 quenched them from the melt at about 70 K/ps, with springs to keep hot anions from pairing. r²SCAN then aged each by keeping whichever of over 100 local disturbances lowered it, and r²SCAN+rVV10 relaxed it to zero stress. Plain r²SCAN then relaxed its atoms once more. Each site is a random Hf atom of a cell. The film only relaxes about the defect, and isn't melted or annealed with it, so an impurity that was there during growth may be bonded otherwise. Our plane-wave PAW DFT code relaxed each charge at fixed volume and spin, first in r²SCAN (500 eV) from distorted starts and from the neighbouring charges' structures, and then in HSE06 (450 eV) from the best of those, at Γ. Spin–orbit coupling and zero-point motion are left out. Charged cells have Kumagai and Oba's correction, and vertical levels that of Gake et al., both in our own code, with the film's dielectric constants from perturbation theory in r²SCAN, at Γ in one to three of its cells.", "known_error": "In our tests, mostly on vacancies, H and main-group guests in oxides and nitrides, a site's thermodynamic level in HSE06 moved by 0.05 eV in VASP at the same structures (root mean square), by 0.2 in a cell four times as large, and by 0.2 with 60% more starts, which moved a mean of six sites by 0.1. Most hardly moved, and a few by 1 eV or more. Those starts moved HSE06's vertical levels by 0.4 eV, and formation energies in both HSE06 and r²SCAN by 0.2, apart from two sites in Si₃N₄. Where we compared them, HSE06's gaps of such cells lay from about 1.5 eV under measured ones (SiO₂ and AlN) to about 1 over (Nb₂O₅), so whether a level near an edge is in a real film's gap isn't settled.", "check_against_measurements": "In HSE06, eleven vertical levels in amorphous oxides were 0.9 eV from measured absorption, photoemission and detrapping energies (root mean square), which misses our bar of 0.6, though an absorption also has the attraction that these leave out. The error in a change was 1.2 eV, against 2.1 for predicting none. HSE06's thermodynamic levels in two silicate glasses failed against redox potentials in melts: under 80% of pairs were in order, and changes were worse than predicting none. A melt compensates each charge and these cells don't, and the errors follow the defect's charge, by about 1 eV for each unit.", "definitions": "A level is the Fermi level at which two relaxed charges are equal in energy, whatever barrier lies between them. A vertical level keeps the atoms of its first charge, and has no attraction between electron and hole. Each method's edges are its own highest filled and lowest empty levels of the same cell with nothing added. They can be tail states, and they and the film's own traps can lie on the miscoordinated atoms that a fast quench leaves. U is the level at which a charge gains an electron less that at which it loses one. It is given only at sites where every carrier is on or beside the defect, and the spin on the Ag changes in both steps with no bond between anions made or broken, so its mean needn't be the difference of the mean levels. A carrier counts as spread if under about half of it lies in a sphere of 15 atoms' volume. So small a cell can't hold a shallow, hydrogen-like state. A state with no unpaired electron is spin-restricted. Each method has its own state of each charge, which is the lowest that it found, except that one with a spread carrier has to be 0.7 eV lower to count, and one with a carrier trapped elsewhere 0.5 eV. Charges that weren't tried can be lower, as the film itself can trap further carriers. A bond is any contact within 0.45 Å of the covalent radii's sum that no third atom bridges at over 80°. Formation energies have the Fermi level at the method's own valence edge, and exchange atoms with fcc Ag and hcp Hf. They leave out what the glass itself gained, where undoing the defect shows a gain. If the Ag held all the change, its formal valence would be the charge plus 4. An atom's spin or share is that in its Voronoi cell.", "charges_tried": ["0", "−1", "−2", "−3"], "site": "2 of 6", "place_angstrom": [3.73, 6.86, 9.02], "bonds_of_the_Hf_that_was_there_in_r2scan": "O at 1.92, O at 2.15, O at 2.16, O at 2.25, O at 2.27, O at 2.32, O at 2.43, O at 2.53 Å", "the_host_cells_atoms_by_number_of_bonds_in_r2scan": {"Hf": {"5": 3, "6": 8, "7": 5, "8": 2}, "O": {"2": 35, "3": 32, "4": 5}, "Si": {"4": 18}}, "structure_before_relaxing_made_from_the_r2scan_host": {"lattice_angstrom": [[11.216, -0.168, -0.146], [-0.168, 11.274, -0.493], [-0.139, -0.49, 11.715]], "positions_angstrom": {"Hf1": [1.93, 1.25, 8.39], "Hf2": [2.91, 9.06, 1.54], "Hf3": [10.09, 8.39, 4.92], "Hf4": [0.16, 4.84, 1.02], "Hf5": [9.53, 5.81, 10.0], "Hf6": [2.87, 10.13, 9.76], "Hf7": [6.29, 4.38, 2.33], "Hf8": [10.75, 9.46, 1.72], "Hf9": [5.75, 0.67, 1.84], "Hf10": [1.45, 8.65, 7.02], "Hf11": [9.83, 2.53, 3.53], "Hf12": [9.43, 9.12, 8.58], "Hf13": [6.83, 5.53, 8.17], "Hf14": [1.08, 7.36, 10.75], "Hf15": [6.08, 7.21, 0.32], "Hf16": [0.97, 0.13, 5.03], "Hf17": [6.47, 8.53, 9.3], "O18": [9.74, 5.62, 2.14], "O19": [7.27, 0.01, 6.18], "O20": [1.06, 9.47, 5.3], "O21": [1.35, 10.7, 2.19], "O22": [5.61, 6.73, 10.04], "O23": [9.31, 8.12, 2.23], "O24": [11.22, 6.27, -0.28], "O25": [7.49, 9.39, 7.6], "O26": [4.58, 8.04, 1.12], "O27": [2.6, 1.83, 1.89], "O28": [9.45, 2.21, 8.17], "O29": [4.78, 4.81, 3.42], "O30": [7.71, 4.03, 3.76], "O31": [6.89, 4.81, 6.34], "O32": [3.09, 2.79, 7.92], "O33": [0.94, 1.02, 6.74], "O34": [7.64, 3.45, 0.33], "O35": [2.51, 5.75, 4.5], "O36": [10.19, -0.3, 8.95], "O37": [7.93, 9.89, 9.94], "O38": [8.47, 1.25, 4.09], "O39": [7.17, 4.47, 9.86], "O40": [9.7, 3.88, 11.03], "O41": [3.83, 0.64, 9.33], "O42": [7.16, 6.43, 2.04], "O43": [5.62, 9.14, 5.75], "O44": [0.48, 1.97, 9.48], "O45": [6.55, 2.37, 5.43], "O46": [9.89, 2.95, 1.48], "O47": [4.76, 4.96, 8.35], "O48": [11.25, 4.01, 7.08], "O49": [0.69, 6.78, 6.68], "O50": [2.0, 0.77, -0.49], "O51": [8.05, 7.11, 8.97], "O52": [5.71, 2.35, 10.27], "O53": [11.26, 1.35, 3.76], "O54": [1.95, -0.84, 8.53], "O55": [7.51, 0.28, 1.08], "O56": [3.42, 7.96, 6.87], "O57": [9.55, 10.2, 0.39], "O58": [0.28, 7.05, 3.86], "O59": [8.51, 6.8, -0.02], "O60": [8.97, 4.82, 8.13], "O61": [2.76, 0.8, 4.42], "O62": [4.92, 6.66, 5.15], "O63": [4.0, 4.26, 5.93], "O64": [10.4, 7.92, 9.88], "O65": [4.52, 8.95, 9.31], "O66": [2.79, 6.28, 10.58], "O67": [2.41, 8.95, 11.32], "O68": [0.91, 8.43, 1.08], "O69": [9.02, 3.35, 5.86], "O70": [3.8, 10.9, 1.83], "O71": [0.2, 5.91, 9.16], "O72": [5.77, 7.29, 7.58], "O73": [6.1, 0.27, 3.76], "O74": [1.98, 8.13, 9.0], "O75": [10.45, 9.96, 3.64], "O76": [1.57, 5.7, 2.08], "O77": [9.32, 1.36, 10.7], "O78": [4.89, 0.57, -0.14], "O79": [2.42, 5.34, 7.86], "O80": [9.3, 6.49, 4.73], "O81": [10.82, 4.25, 3.93], "O82": [3.54, 2.85, -0.38], "O83": [6.97, 9.04, -0.13], "O84": [8.25, 8.99, 5.14], "O85": [5.72, 2.57, 1.97], "O86": [-0.79, 8.85, 7.06], "O87": [5.74, 5.06, 0.31], "O88": [2.63, 7.98, 3.17], "O89": [1.11, 3.29, 0.37], "Si90": [7.08, 0.92, 4.85], "Si91": [2.23, 2.15, 0.32], "Si92": [10.29, 5.73, 3.76], "Si93": [9.19, 3.06, 0.0], "Si94": [7.47, 3.69, 5.36], "Si95": [4.91, 7.8, 6.26], "Si96": [8.21, -0.95, 0.35], "Si97": [8.7, 6.79, 1.59], "Si98": [3.6, 4.21, 7.48], "Si99": [6.42, 3.61, 10.97], "Si100": [4.05, 5.35, 4.75], "Si101": [7.13, 9.71, 6.02], "Si102": [10.17, 1.27, 9.29], "Si103": [1.81, 6.64, 3.36], "Si104": [4.61, 1.87, -1.09], "Si105": [2.7, 0.56, 2.85], "Si106": [0.77, 5.55, 7.69], "Si107": [9.69, 3.58, 7.34], "Ag108": [3.73, 6.86, 9.02]}}, "gap_in_hse06_ev": 6.01, "gap_in_r2scan_ev": 4.84, "levels": [{"charges": "0/−1", "above_valence_edge_in_hse06_ev": 1.33, "below_conduction_edge_in_hse06_ev": 4.68, "above_valence_edge_in_r2scan_ev": 0.54}, {"charges": "−1/−2", "above_valence_edge_in_hse06_ev": 1.43, "below_conduction_edge_in_hse06_ev": 4.58, "above_valence_edge_in_r2scan_ev": 0.74, "notes_on_hse06": ["Here the spin changes on the atoms beside the Ag, and hardly on the Ag itself."]}, {"charges": "−2/−3", "above_valence_edge_in_hse06_ev": 1.99, "below_conduction_edge_in_hse06_ev": 4.02, "above_valence_edge_in_r2scan_ev": 1.4}], "vertical_levels": [{"from_charge": "0", "to_charge": "−1", "above_valence_edge_in_hse06_ev": 2.97, "below_conduction_edge_in_hse06_ev": 3.04}, {"from_charge": "−1", "to_charge": "0", "above_valence_edge_in_hse06_ev": -0.06, "below_conduction_edge_in_hse06_ev": 6.07, "notes_on_hse06": ["Here it lies within the valence band."]}, {"from_charge": "−1", "to_charge": "−2", "above_valence_edge_in_hse06_ev": 3.55, "below_conduction_edge_in_hse06_ev": 2.46}, {"from_charge": "−2", "to_charge": "−1", "above_valence_edge_in_hse06_ev": 0.28, "below_conduction_edge_in_hse06_ev": 5.73}, {"from_charge": "−2", "to_charge": "−3", "above_valence_edge_in_hse06_ev": 3.82, "below_conduction_edge_in_hse06_ev": 2.19}, {"from_charge": "−3", "to_charge": "−2", "above_valence_edge_in_hse06_ev": 0.64, "below_conduction_edge_in_hse06_ev": 5.37}], "states_in_hse06": [{"charge": "0", "unpaired_electrons": 1, "carriers": "on or beside the defect", "lowest_of_the_charges_tried_at_fermi_levels": "below 1.33 eV", "formation_energy_in_r2scan_ev": 11.3, "bonds_of_the_added_Ag": "O at 2.22, O at 2.25, O at 2.36, O at 2.49 Å", "new_bonds_between_anions": ["O22–O66 at 1.33 Å"], "atoms_with_most_spin": [{"atom": "O66", "spin": 0.55, "from_the_added_atom_angstrom": 2.3, "bonds": "O at 1.33, Ag at 2.25 Å"}, {"atom": "O22", "spin": 0.27, "from_the_added_atom_angstrom": 2.9, "bonds": "O at 1.33, Hf at 2.17, Hf at 2.27, Hf at 2.82 Å"}, {"atom": "Ag108", "spin": 0.12}], "other_minima": [{"uncorrected_energy_over_this_in_hse06_ev": 0.27, "unpaired_electrons": 1}], "unpaired_electrons_tried_in_either_method": [1, 3], "starts": {"HSE06": 4, "r²SCAN": 31}, "largest_force_ev_per_angstrom": 0.027, "relaxed_positions_of_atoms_that_moved_over_0.15_angstrom": {"Hf1": [2.01, 1.28, 8.09], "Hf2": [2.73, 9.1, 1.31], "Hf4": [0.95, 4.93, -0.2], "Hf5": [9.11, 5.97, 10.05], "Hf6": [2.81, 10.33, 9.74], "Hf7": [6.82, 4.34, 2.29], "Hf8": [10.63, 9.63, 1.67], "Hf9": [5.7, 0.77, 1.95], "Hf10": [1.37, 8.81, 7.23], "Hf11": [9.87, 2.3, 3.51], "Hf12": [9.24, 9.24, 8.42], "Hf13": [6.74, 5.52, 7.93], "Hf14": [0.72, 7.86, 10.4], "Hf15": [5.92, 7.31, 0.55], "Hf17": [6.21, 8.59, 9.14], "O18": [9.14, 5.45, 2.36], "O19": [7.17, -0.21, 6.17], "O20": [0.8, 9.38, 5.41], "O22": [5.42, 6.7, 10.13], "O23": [9.56, 8.04, 2.29], "O24": [11.22, 6.38, -1.17], "O25": [7.37, 9.27, 7.49], "O26": [4.49, 8.18, 1.39], "O27": [2.69, 1.84, 2.22], "O28": [9.66, 2.47, 8.4], "O29": [5.38, 5.04, 3.3], "O30": [7.93, 3.69, 3.85], "O31": [7.12, 4.97, 6.09], "O32": [3.19, 2.64, 7.36], "O33": [0.66, 1.06, 6.69], "O34": [7.83, 3.51, 0.2], "O35": [2.8, 5.39, 3.42], "O36": [10.01, -0.2, 8.75], "O37": [7.74, 9.91, 9.85], "O38": [8.61, 1.06, 4.38], "O40": [9.97, 3.89, 11.27], "O41": [3.6, 1.0, 9.57], "O42": [7.06, 6.88, 2.18], "O43": [5.46, 8.98, 5.68], "O44": [0.68, 1.72, 9.49], "O45": [6.79, 2.33, 5.78], "O46": [9.61, 2.51, 1.59], "O47": [5.05, 4.43, 7.9], "O48": [11.36, 4.33, 7.41], "O49": [1.13, 6.91, 8.46], "O50": [2.11, 0.65, -0.05], "O51": [7.69, 7.07, 8.99], "O52": [5.59, 2.57, 10.39], "O53": [11.36, 1.12, 3.56], "O54": [2.45, -0.68, 8.14], "O55": [7.34, 0.15, 1.13], "O56": [3.14, 8.12, 6.79], "O57": [9.31, 10.11, 0.35], "O58": [0.45, 5.79, 2.24], "O59": [8.46, 6.81, 0.13], "O60": [8.99, 5.02, 8.17], "O61": [2.75, 0.53, 4.61], "O62": [4.46, 6.66, 5.1], "O63": [4.08, 4.1, 5.36], "O64": [9.93, 7.93, 9.8], "O65": [4.54, 9.47, 9.21], "O66": [4.2, 6.45, 10.57], "O67": [2.59, 8.64, 11.0], "O68": [0.63, 8.73, 0.66], "O69": [9.21, 3.43, 6.06], "O71": [1.68, 4.56, 9.67], "O72": [5.56, 7.2, 7.51], "O73": [6.08, 0.55, 3.87], "O74": [0.93, 9.42, 9.19], "O76": [2.38, 5.98, 0.77], "O77": [9.54, 1.36, 10.74], "O78": [4.9, 0.74, -0.02], "O79": [2.65, 5.19, 7.27], "O80": [10.53, 6.57, 4.38], "O81": [10.79, 4.0, 3.93], "O82": [3.47, 2.97, -0.02], "O83": [6.77, 8.99, -0.26], "O84": [8.1, 8.7, 5.07], "O85": [5.93, 2.68, 1.93], "O86": [-0.92, 8.61, 7.06], "O87": [5.97, 5.16, 0.38], "O88": [2.12, 7.82, 2.7], "O89": [1.0, 3.1, 0.59], "Si90": [7.14, 0.91, 5.02], "Si91": [2.24, 2.09, 0.67], "Si92": [10.55, 5.4, 3.28], "Si93": [9.42, 3.02, 0.1], "Si94": [7.7, 3.62, 5.46], "Si95": [4.59, 7.74, 6.27], "Si96": [7.99, -1.0, 0.26], "Si97": [8.62, 6.88, 1.74], "Si98": [3.78, 4.06, 6.94], "Si99": [6.57, 3.72, 10.98], "Si100": [4.16, 5.31, 4.29], "Si101": [6.97, 9.49, 5.9], "Si103": [2.02, 6.28, 2.33], "Si104": [4.54, 2.05, -0.86], "Si105": [2.73, 0.45, 3.02], "Si106": [1.37, 5.31, 8.24], "Si107": [9.84, 3.8, 7.51], "Ag108": [3.87, 4.31, 9.94]}}, {"charge": "−1", "unpaired_electrons": 2, "carriers": "on or beside the defect", "lowest_of_the_charges_tried_at_fermi_levels": "above 1.33 eV and below 1.43 eV", "formation_energy_in_r2scan_ev": 11.84, "correction_included_in_hse06_ev": 0.17, "bonds_of_the_added_Ag": "O at 2.09, O at 2.10, O at 2.17, O at 2.24 Å", "atoms_with_most_spin": [{"atom": "O66", "spin": 0.94, "from_the_added_atom_angstrom": 2.1, "bonds": "Ag at 2.09, Hf at 2.19, Hf at 2.59 Å"}, {"atom": "Ag108", "spin": 0.49}, {"atom": "O67", "spin": 0.19, "from_the_added_atom_angstrom": 3.5, "bonds": "Hf at 2.00, Hf at 2.08, Hf at 2.19 Å"}, {"atom": "O22", "spin": 0.13, "from_the_added_atom_angstrom": 2.1, "bonds": "Hf at 2.07, Ag at 2.10, Hf at 2.11, Hf at 2.72 Å"}], "other_minima": [{"uncorrected_energy_over_this_in_hse06_ev": 4.11, "unpaired_electrons": 2, "carriers": "some trapped elsewhere in the film"}], "unpaired_electrons_tried_in_either_method": [0, 2], "starts": {"HSE06": 2, "r²SCAN": 38}, "largest_force_ev_per_angstrom": 0.016, "relaxed_positions_of_atoms_that_moved_over_0.15_angstrom": {"Hf1": [1.87, 1.4, 8.09], "Hf2": [2.9, 9.01, 1.24], "Hf3": [9.94, 8.41, 4.86], "Hf4": [0.96, 4.54, -0.45], "Hf5": [9.22, 5.93, 10.02], "Hf6": [2.79, 10.4, 9.65], "Hf7": [6.76, 4.44, 2.3], "Hf8": [10.7, 9.58, 1.64], "Hf9": [5.68, 0.86, 1.88], "Hf10": [1.31, 8.81, 7.21], "Hf11": [9.85, 2.32, 3.49], "Hf12": [9.23, 9.14, 8.48], "Hf13": [6.69, 5.61, 8.04], "Hf14": [0.87, 7.7, 10.42], "Hf15": [6.13, 7.36, 0.43], "Hf16": [0.82, 0.04, 5.06], "Hf17": [6.19, 8.59, 9.25], "O18": [9.4, 5.41, 2.26], "O19": [7.05, -0.09, 6.2], "O20": [0.76, 9.36, 5.37], "O21": [1.45, 10.46, 2.19], "O22": [5.46, 6.82, 10.15], "O23": [9.58, 8.02, 2.28], "O24": [11.33, 6.15, -1.34], "O25": [7.35, 9.32, 7.52], "O26": [4.76, 8.34, 1.22], "O27": [2.58, 1.75, 2.17], "O28": [9.48, 2.32, 8.33], "O29": [5.37, 5.16, 3.34], "O30": [7.9, 3.85, 3.88], "O31": [7.02, 4.98, 6.22], "O32": [3.16, 2.63, 7.32], "O33": [0.58, 1.11, 6.64], "O34": [7.71, 3.54, 0.12], "O35": [2.79, 5.2, 3.57], "O37": [7.81, 9.95, 9.84], "O38": [8.59, 1.13, 4.41], "O39": [7.13, 4.64, 9.82], "O40": [9.94, 3.8, 11.18], "O41": [3.43, 1.12, 9.55], "O42": [7.2, 6.71, 2.14], "O43": [5.44, 9.03, 5.68], "O45": [6.71, 2.41, 5.71], "O46": [9.39, 2.54, 1.61], "O47": [4.83, 4.64, 8.06], "O48": [11.3, 4.14, 7.51], "O49": [1.08, 6.84, 8.31], "O50": [1.97, 0.59, -0.13], "O51": [7.84, 7.15, 8.89], "O52": [5.29, 2.81, 10.4], "O53": [11.31, 1.08, 3.5], "O54": [2.28, -0.57, 8.11], "O55": [7.31, 0.27, 1.01], "O56": [3.14, 8.22, 6.86], "O57": [9.4, 10.28, 0.38], "O58": [0.5, 6.45, 3.25], "O61": [2.7, 0.52, 4.57], "O62": [4.37, 6.7, 5.17], "O63": [4.27, 4.11, 5.45], "O64": [10.05, 7.84, 9.83], "O65": [4.62, 9.67, 9.22], "O66": [2.61, 6.63, 11.19], "O67": [2.69, 8.79, 10.97], "O68": [0.69, 8.62, 0.65], "O69": [9.14, 3.45, 6.06], "O71": [1.94, 4.52, 9.48], "O72": [5.53, 7.29, 7.56], "O73": [6.1, 0.6, 3.8], "O74": [1.04, 9.28, 9.18], "O76": [1.67, 5.44, 1.12], "O78": [4.71, 1.03, 0.02], "O79": [2.49, 5.14, 7.0], "O80": [9.79, 6.44, 4.71], "O81": [10.8, 3.99, 3.98], "O82": [3.02, 3.08, -0.11], "O84": [8.07, 8.9, 5.07], "O85": [5.84, 2.78, 1.97], "O86": [-0.95, 8.62, 7.05], "O87": [5.91, 5.25, 0.39], "O88": [2.59, 7.58, 2.51], "O89": [0.66, 2.85, 0.63], "Si90": [7.09, 0.98, 5.0], "Si91": [1.99, 1.98, 0.66], "Si92": [10.42, 5.47, 3.59], "Si94": [7.63, 3.71, 5.47], "Si95": [4.58, 7.81, 6.31], "Si96": [8.1, -0.87, 0.24], "Si98": [3.73, 4.07, 6.96], "Si99": [6.42, 3.8, 10.97], "Si100": [4.17, 5.31, 4.38], "Si101": [6.93, 9.6, 5.96], "Si103": [1.92, 6.14, 2.57], "Si104": [4.26, 2.29, -0.88], "Si105": [2.73, 0.37, 2.99], "Si106": [1.33, 5.25, 8.12], "Si107": [9.74, 3.69, 7.53], "Ag108": [3.77, 5.66, 9.75]}}, {"charge": "−2", "unpaired_electrons": 1, "carriers": "on or beside the defect", "lowest_of_the_charges_tried_at_fermi_levels": "above 1.43 eV and below 1.99 eV", "formation_energy_in_r2scan_ev": 12.58, "correction_included_in_hse06_ev": 0.64, "bonds_of_the_added_Ag": "O at 2.10, O at 2.19, O at 2.25, O at 2.35 Å", "atoms_with_most_spin": [{"atom": "Ag108", "spin": 0.39}, {"atom": "O66", "spin": 0.32, "from_the_added_atom_angstrom": 2.1, "bonds": "Ag at 2.10, Hf at 2.17, Hf at 2.19, Hf at 2.80 Å"}, {"atom": "O71", "spin": 0.16, "from_the_added_atom_angstrom": 2.2, "bonds": "Si at 1.65, Ag at 2.19, Hf at 2.26 Å"}], "unpaired_electrons_tried_in_either_method": [1], "starts": {"HSE06": 1, "r²SCAN": 30}, "largest_force_ev_per_angstrom": 0.025, "relaxed_positions_of_atoms_that_moved_over_0.15_angstrom": {"Hf1": [1.98, 1.35, 8.07], "Hf2": [2.8, 8.96, 1.22], "Hf4": [1.02, 5.06, -0.18], "Hf5": [9.14, 5.94, 10.01], "Hf6": [2.77, 10.4, 9.7], "Hf7": [6.59, 4.37, 2.27], "Hf10": [1.35, 8.79, 7.21], "Hf11": [9.93, 2.41, 3.53], "Hf12": [9.18, 9.07, 8.49], "Hf13": [6.7, 5.55, 7.99], "Hf14": [0.88, 7.69, 10.38], "Hf15": [6.08, 7.35, 0.52], "Hf17": [6.07, 8.54, 9.09], "O18": [9.55, 5.49, 2.3], "O19": [7.11, -0.03, 6.18], "O20": [0.76, 9.36, 5.42], "O21": [1.37, 10.56, 2.05], "O22": [5.46, 6.97, 10.25], "O23": [9.47, 8.06, 2.31], "O24": [11.23, 6.21, -1.54], "O25": [7.33, 9.38, 7.53], "O26": [4.5, 7.97, 1.29], "O27": [2.67, 1.79, 2.14], "O28": [9.54, 2.31, 8.3], "O29": [5.06, 5.03, 3.17], "O30": [7.86, 3.91, 3.8], "O31": [6.97, 4.94, 6.18], "O32": [3.24, 2.63, 7.29], "O33": [0.68, 1.06, 6.62], "O34": [7.82, 3.63, 0.25], "O35": [2.59, 5.5, 3.89], "O36": [9.9, -0.32, 8.94], "O37": [7.64, 9.57, 10.04], "O38": [8.58, 1.18, 4.3], "O39": [7.17, 4.67, 9.85], "O40": [10.0, 3.98, 11.29], "O41": [3.56, 1.09, 9.51], "O42": [7.18, 6.52, 2.17], "O43": [5.49, 9.1, 5.69], "O44": [0.57, 1.69, 9.42], "O45": [6.66, 2.4, 5.56], "O46": [9.66, 2.6, 1.61], "O47": [4.86, 4.63, 8.11], "O48": [11.27, 4.21, 7.45], "O49": [1.15, 6.86, 8.32], "O50": [2.06, 0.74, -0.16], "O51": [7.82, 7.12, 8.8], "O52": [5.63, 2.58, 10.36], "O53": [11.38, 1.19, 3.61], "O54": [2.36, -0.63, 8.1], "O55": [7.42, 0.38, 0.94], "O56": [3.15, 8.16, 6.7], "O58": [0.3, 6.8, 3.9], "O61": [2.76, 0.43, 4.48], "O62": [4.61, 6.76, 5.03], "O63": [4.27, 4.2, 5.48], "O64": [10.01, 7.86, 9.87], "O65": [4.53, 9.61, 9.08], "O66": [2.25, 6.24, 11.29], "O67": [2.66, 8.79, 10.97], "O68": [0.66, 8.56, 0.64], "O69": [9.09, 3.41, 6.03], "O70": [3.81, 10.78, 1.74], "O71": [1.88, 4.45, 9.5], "O72": [5.53, 7.25, 7.48], "O73": [6.13, 0.45, 3.75], "O74": [1.01, 9.3, 9.18], "O76": [1.17, 5.72, 1.67], "O77": [9.47, 1.47, 10.75], "O78": [4.84, 0.79, -0.11], "O79": [2.5, 5.13, 7.06], "O81": [10.78, 4.11, 4.1], "O82": [3.48, 3.04, -0.05], "O83": [7.01, 9.09, 0.56], "O86": [-0.94, 8.58, 7.07], "O87": [5.86, 5.17, 0.34], "O88": [2.28, 7.91, 2.81], "O89": [1.02, 3.16, 0.48], "Si91": [2.23, 2.14, 0.59], "Si92": [10.25, 5.57, 3.79], "Si93": [9.42, 3.13, 0.13], "Si95": [4.63, 7.83, 6.21], "Si96": [8.07, -0.98, 0.43], "Si98": [3.75, 4.09, 7.0], "Si99": [6.52, 3.75, 10.98], "Si100": [4.1, 5.38, 4.39], "Si101": [6.98, 9.67, 5.95], "Si103": [1.65, 6.47, 3.01], "Si104": [4.51, 2.14, -0.93], "Si105": [2.74, 0.37, 2.88], "Si106": [1.32, 5.23, 8.16], "Si107": [9.73, 3.69, 7.5], "Ag108": [3.69, 5.63, 9.89]}}, {"charge": "−3", "unpaired_electrons": 0, "carriers": "on or beside the defect", "lowest_of_the_charges_tried_at_fermi_levels": "above 1.99 eV", "formation_energy_in_r2scan_ev": 13.98, "correction_included_in_hse06_ev": 1.4, "bonds_of_the_added_Ag": "O at 2.13, O at 2.33, O at 2.36 Å", "unpaired_electrons_tried_in_either_method": [0, 2], "starts": {"HSE06": 1, "r²SCAN": 23}, "largest_force_ev_per_angstrom": 0.009, "relaxed_positions_of_atoms_that_moved_over_0.15_angstrom": {"Hf1": [1.98, 1.25, 8.2], "Hf4": [0.78, 5.11, 0.37], "Hf5": [9.38, 5.85, 10.01], "Hf12": [9.3, 9.01, 8.55], "Hf15": [6.19, 7.39, 0.51], "Hf17": [6.21, 8.54, 9.07], "O20": [0.85, 9.44, 5.34], "O22": [5.73, 7.03, 10.27], "O23": [9.46, 8.08, 2.14], "O24": [10.89, 6.57, -0.19], "O26": [4.53, 7.9, 1.29], "O27": [2.65, 1.82, 2.05], "O32": [3.24, 2.65, 7.61], "O33": [0.8, 1.03, 6.67], "O34": [7.79, 3.57, 0.27], "O36": [10.09, -0.4, 9.05], "O37": [7.73, 9.54, 10.09], "O40": [9.93, 3.88, 11.07], "O41": [3.68, 0.82, 9.49], "O44": [0.57, 1.78, 9.47], "O46": [9.77, 2.71, 1.56], "O47": [4.96, 4.65, 8.31], "O49": [0.8, 6.7, 6.81], "O50": [2.06, 0.61, -0.23], "O51": [8.02, 7.07, 8.79], "O52": [5.65, 2.49, 10.38], "O54": [2.15, -0.75, 8.3], "O55": [7.56, 0.46, 0.94], "O56": [3.33, 8.17, 6.63], "O61": [2.81, 0.68, 4.52], "O62": [4.91, 6.78, 5.04], "O63": [4.05, 4.4, 5.89], "O64": [10.21, 7.84, 9.88], "O65": [4.6, 9.52, 9.1], "O66": [1.99, 5.7, 11.15], "O67": [2.75, 8.63, 11.15], "O68": [0.93, 8.67, 0.87], "O74": [1.5, 8.53, 9.06], "O78": [4.93, 0.71, -0.04], "O79": [2.41, 5.06, 7.97], "O81": [10.74, 4.23, 4.11], "O82": [3.46, 2.89, -0.19], "O83": [7.03, 9.2, 0.67], "O86": [-0.92, 8.73, 7.05], "O88": [2.45, 8.01, 3.04], "O89": [1.02, 3.11, 0.45], "Si91": [2.21, 2.06, 0.48], "Si93": [9.36, 3.09, 0.06], "Si104": [4.56, 1.98, -0.97], "Si106": [0.83, 5.45, 7.79], "Ag108": [3.88, 5.62, 10.17]}}]}